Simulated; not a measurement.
{"formula": "CaZnIrO5", "space_group": "C2/c", "property": "altermagnetism and spin splitting", "method": {"name": "r²SCAN", "program": "dft", "known_error": "Its classing of a given order agreed with a second analysis for all 137 antiferromagnets in our tests, so it is as sure as the calculated order and structure."}, "notes": ["The values leave out spin–orbit coupling.", "The remaining notes are on the crystal's structure and ground state.", "The ground state's band edges weren't searched for again with spin–orbit coupling, so its gap with that may be too wide. The ground state's two gaps alone don't show whether spin–orbit coupling has inverted the bands.", "With spin–orbit coupling a gap in r²SCAN is usually too narrow, unless the bands are inverted, so it needn't be nearer the real one than the gap without.", "The magnetic orders were compared without spin–orbit coupling, which is strong on Ir, and can change which is lowest.", "r²SCAN can choose the wrong magnetic order, or give one to a crystal that really has none."], "caution": "The crystal's structure or ground state is in some doubt; see the notes after the results.", "values": {"is_altermagnet": false, "largest_spin_moment_within_a_sphere_μB": 1.03, "best_other_order_less_best_altermagnet_meV_per_magnetic_atom": -26}, "structure": {"cell": {"a": 6.428, "b": 9.24, "c": 7.143, "beta": 111.55}, "sites": [["Ca", "4e", 0, 0.3434, 0.25], ["Zn", "4e", 0, 0.6863, 0.25], ["Ir", "4a", 0, 0, 0], ["O", "4e", 0, 0.0808, 0.25], ["O", "8f", 0.1131, 0.1871, 0.6022], ["O", "8f", 0.1946, 0.4453, 0.9433]], "relaxed_in": "r²SCAN", "starting_structure": "a calculated one from the Alexandria database"}, "ground_state": {"method": "r²SCAN", "program": "dft", "energy_above_hull_meV_per_atom": 42, "magnetic_order": "antiferromagnetic"}, "notes_on_the_results": {"notes": ["In the calculated order, spins are opposed in all of the Ir–Ir pairs at 3.57 Å. The real crystal's pattern can be another.", "It isn't an altermagnet, since a translation takes one spin's atoms to the other's, which makes the two spins' bands the same at every k-point. Of the orders that were searched, the best altermagnet lies 26 meV per Ir higher. That compares the best order of each sort on the structure and k-points of the search's rougher runs, and so leaves out what each gains by relaxing.", "The remaining notes are on the crystal's structure and ground state.", "Without a U, the gap in r²SCAN of a compound with moments on an open d shell can be several times too narrow."]}}